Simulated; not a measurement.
{"pair": "Ni–Kr", "atomic_numbers": [28, 36], "series": ["Short-range repulsion between Ni and another atom", "Short-range repulsion between Kr and another atom"], "about": "The energy of two neutral atoms as they're pushed together, over that of the separate atoms in the same method. It sets how an ion scatters and slows in plasma etching, sputtering and implantation. Each value is that of the lowest electronic state found with the nuclei at rest. A real collision can be too fast to stay in that state, and can eject electrons, and in a solid the neighbours change the last few eV.", "method": "All-electron calculations in PySCF, spin-unrestricted, with scalar relativity (spin-free X2C), Gaussian nuclei, density fitting and no spin–orbit coupling. The basis is Dyall's uncontracted all-electron triple-zeta one, to which we added even-tempered diffuse functions, and d and f functions in its gaps. It has no counterpoise correction. Of the functionals, r²SCAN is the main one, and only ωB97M-V has a term for dispersion.", "search": "At each distance r²SCAN searched the spins and the numbers of filled σ, π, δ and φ orbitals, in the like double-zeta basis, with real orbitals and the symmetry C2v. It moved one electron at a time, tried the neighbouring distances' configurations and orbitals, and tried opposite spins on the two atoms. The other methods ranked up to twelve of its configurations within 2 eV of its lowest, in that basis. Its own lowest few and each of theirs were then run in the triple-zeta basis, where each method gives its lowest. They all start from r²SCAN's orbitals, so they can miss a state that it puts higher or lacks, as where Hartree–Fock would part the two spins further, or slide into another of the same symmetry. No solution's stability was tested, so one may be a saddle point, and too high. For each free atom, up to eight within 2 eV were run in every method. A d-block atom was also run from every high-spin filling of its s and d orbitals, and of their hybrids. Under about 100 eV, Hartree–Fock then made a like search of its own for the pair, and gives the lower of its two results. MP2 and CCSD(T) weren't run on that search's states.", "correlated_methods": "CCSD(T) is unrestricted MP2 in the triple-zeta basis, plus the difference between CCSD(T) and MP2 in the double-zeta one, without its highest empty orbitals. For the pair it's the lowest over the configurations that are lowest in r²SCAN, ωB97M-V or MP2. A run with an amplitude over 0.6 has broken down, and isn't counted, for the pair or for an atom. CCSD(T) also needs the same Hartree–Fock determinant in both bases. So under 100 eV it isn't given where a jump in the difference between their MP2 correlation energies suggests otherwise, as at about 0.2% of points. MP2 and CCSD(T) correlate the outer 36 of the 64 electrons, and are given only at distances where a gap still lies between those and the rest. In MP2 tests of four heavy pairs that freeze shallow shells, that raised the repulsion by up to 4% at 20 to 110 eV, and by up to 16% at a few eV.", "formulas": "ZBL, Kr–C and Molière aren't calculations of this pair. They're the general screened Coulomb formulas that simulators of sputtering and implantation use, with the last two on Firsov's screening length, as in SDTrimSP's manual (Mutzke et al., report IPP 2019-02).", "numerical_checks": "A sample of 89 pairs was searched again, about twice as widely. Atoms with open d shells are the hardest to search, and there is one such atom in 39 of those pairs, and two in 14. Of the sample's 1845 distances, the second search was over 0.05 eV lower at 5 (at worst by 0.08 eV, for Mg–La at 2.2 Å, or 4% of its energy of 2.11 eV), and the first at 4 (at worst by 0.12 eV, for Br–Zr at 2 Å, or 7.1% of its energy of -1.67 eV). At 24 test geometries of 12 pairs, a much finer grid, exact integrals on the same density, and dropping fewer nearly dependent functions each moved r²SCAN's repulsion by at most 0.004 eV, and at most 0.7%.", "lab_check": "This sort of pair hasn't been checked against measurements, which we have only for pairs of noble gases. Pairs of noble gases missed our check against 26 curves of 14 pairs, which were fitted to the scattering of fast beams between 1954 and 1974, and mostly come from one review (Leonas, Sov. Phys. Usp. 15, 266 (1973)). At the middles of those curves, from 0.4 to 78 eV, r²SCAN's closest approach is off by a mean 5.4% (the mark was 5%, the signed mean is +3.7% and the worst 13%), CCSD(T)'s by 5.4% and the ZBL formula's by 9.7%. In its changes between pairs, of a mean 0.61 Å, r²SCAN is off by 21% (the mark was a third), with the right sign in 219 of the 222 over 0.1 Å.", "doubts": ["Some of these results are doubtful; see the notes after them."], "free_atoms_in_r²SCAN": {"Ni": {"spin": 2, "highest_filled_level_eV": -5.01}, "Kr": {"spin": 0, "highest_filled_level_eV": -9.65}}, "energies_eV": [{"distance_Å": 0.25, "r²SCAN": 10282.1, "LDA": 10260.4, "PBE0": 10276.3, "ωB97M-V": 10282.0, "Hartree–Fock": 10287.3, "ZBL": 10482.4, "Kr–C": 10341.7, "Molière": 10350.8}, {"distance_Å": 0.3, "r²SCAN": 6794.6, "LDA": 6776.7, "PBE0": 6790.6, "ωB97M-V": 6795.1, "Hartree–Fock": 6803.3, "ZBL": 6792.3, "Kr–C": 6749.3, "Molière": 6996.0}, {"distance_Å": 0.35, "r²SCAN": 4487.8, "LDA": 4474.4, "PBE0": 4484.2, "ωB97M-V": 4488.0, "Hartree–Fock": 4490.8, "MP2": 4490.5, "CCSD(T)": 4489.1, "ZBL": 4594.3, "Kr–C": 4587.1, "Molière": 4948.5}, {"distance_Å": 0.4, "r²SCAN": 3088.0, "LDA": 3077.3, "PBE0": 3085.4, "ωB97M-V": 3088.5, "Hartree–Fock": 3089.5, "MP2": 3090.0, "CCSD(T)": 3088.4, "ZBL": 3213.6, "Kr–C": 3215.6, "Molière": 3614.0}, {"distance_Å": 0.45, "r²SCAN": 2213.6, "LDA": 2205.1, "PBE0": 2212.4, "ωB97M-V": 2215.3, "Hartree–Fock": 2217.5, "MP2": 2216.1, "CCSD(T)": 2215.6, "ZBL": 2309.3, "Kr–C": 2310.9, "Molière": 2701.0}, {"distance_Å": 0.5, "r²SCAN": 1619.7, "LDA": 1611.3, "PBE0": 1619.0, "ωB97M-V": 1621.3, "Hartree–Fock": 1627.4, "MP2": 1620.6, "CCSD(T)": 1621.4, "ZBL": 1696.5, "Kr–C": 1695.3, "Molière": 2053.4}, {"distance_Å": 0.6, "r²SCAN": 903.4, "LDA": 897.1, "PBE0": 902.4, "ωB97M-V": 904.2, "Hartree–Fock": 906.7, "MP2": 904.4, "CCSD(T)": 903.8, "ZBL": 964.3, "Kr–C": 958.9, "Molière": 1230.2}, {"distance_Å": 0.7, "r²SCAN": 528.1, "LDA": 523.7, "PBE0": 528.0, "ωB97M-V": 529.4, "Hartree–Fock": 532.9, "MP2": 528.5, "CCSD(T)": 528.7, "ZBL": 577.5, "Kr–C": 571.3, "Molière": 761.7}, {"distance_Å": 0.8, "r²SCAN": 299.0, "LDA": 295.2, "PBE0": 299.1, "ωB97M-V": 300.1, "Hartree–Fock": 304.0, "MP2": 297.9, "CCSD(T)": 298.9, "ZBL": 359.5, "Kr–C": 353.8, "Molière": 482.3}, {"distance_Å": 0.9, "r²SCAN": 173.2, "LDA": 170.0, "PBE0": 173.3, "ωB97M-V": 174.2, "Hartree–Fock": 178.0, "MP2": 172.0, "CCSD(T)": 173.1, "ZBL": 230.6, "Kr–C": 225.7, "Molière": 310.5}, {"distance_Å": 1.0, "r²SCAN": 104.2, "LDA": 101.4, "PBE0": 104.4, "ωB97M-V": 105.2, "Hartree–Fock": 109.3, "MP2": 103.0, "CCSD(T)": 104.3, "ZBL": 151.7, "Kr–C": 147.2, "Molière": 202.4}, {"distance_Å": 1.1, "r²SCAN": 64.53, "LDA": 61.99, "PBE0": 64.81, "ωB97M-V": 65.41, "Hartree–Fock": 70.05, "MP2": 63.11, "CCSD(T)": 64.74, "ZBL": 101.8, "Kr–C": 97.71, "Molière": 133.3}, {"distance_Å": 1.2, "r²SCAN": 40.56, "LDA": 38.18, "PBE0": 40.87, "ωB97M-V": 41.36, "Hartree–Fock": 46.43, "MP2": 38.89, "CCSD(T)": 40.85, "ZBL": 69.66, "Kr–C": 65.71, "Molière": 88.53}, {"distance_Å": 1.3, "r²SCAN": 25.55, "LDA": 23.3, "PBE0": 25.87, "ωB97M-V": 26.27, "Hartree–Fock": 31.62, "MP2": 23.61, "CCSD(T)": 25.86, "ZBL": 48.46, "Kr–C": 44.65, "Molière": 59.2}, {"distance_Å": 1.4, "r²SCAN": 15.99, "LDA": 13.86, "PBE0": 16.31, "ωB97M-V": 16.63, "Hartree–Fock": 22.13, "MP2": 13.81, "CCSD(T)": 16.27, "ZBL": 34.23, "Kr–C": 30.6, "Molière": 39.83}, {"distance_Å": 1.5, "r²SCAN": 9.908, "LDA": 7.901, "PBE0": 10.21, "ωB97M-V": 10.46, "Hartree–Fock": 15.66, "MP2": 7.549, "CCSD(T)": 10.14, "ZBL": 24.52, "Kr–C": 21.11, "Molière": 26.93}, {"distance_Å": 1.6, "r²SCAN": 6.084, "LDA": 4.192, "PBE0": 6.376, "ωB97M-V": 6.558, "Hartree–Fock": 11.05, "MP2": 3.636, "CCSD(T)": 6.255, "ZBL": 17.8, "Kr–C": 14.65, "Molière": 18.29}, {"distance_Å": 1.8, "r²SCAN": 2.337, "LDA": 0.651, "PBE0": 2.596, "ωB97M-V": 2.659, "Hartree–Fock": 6.025, "CCSD(T)": 2.524, "ZBL": 9.702, "Kr–C": 7.144, "Molière": 8.535}, {"distance_Å": 2.0, "r²SCAN": 1.046, "LDA": -0.37, "PBE0": 1.171, "ωB97M-V": 1.288, "Hartree–Fock": 3.629, "MP2": 0.971, "CCSD(T)": 1.231, "ZBL": 5.501, "Kr–C": 3.534, "Molière": 4.032}, {"distance_Å": 2.2, "r²SCAN": 0.402, "LDA": -0.449, "PBE0": 0.495, "ωB97M-V": 0.583, "Hartree–Fock": 2.229, "MP2": 0.351, "CCSD(T)": 0.581, "ZBL": 3.22, "Kr–C": 1.767, "Molière": 1.924}, {"distance_Å": 2.4, "r²SCAN": 0.138, "LDA": -0.255, "PBE0": 0.211, "ωB97M-V": 0.271, "Hartree–Fock": 1.442, "MP2": 0.115, "CCSD(T)": 0.315, "ZBL": 1.932, "Kr–C": 0.891, "Molière": 0.926}, {"distance_Å": 2.6, "r²SCAN": 0.042, "LDA": -0.267, "PBE0": 0.1, "ωB97M-V": 0.142, "Hartree–Fock": 0.959, "MP2": 0.03, "CCSD(T)": 0.234, "ZBL": 1.182, "Kr–C": 0.453, "Molière": 0.448}, {"distance_Å": 2.8, "r²SCAN": 0.005, "LDA": -0.232, "PBE0": 0.054, "ωB97M-V": 0.085, "Hartree–Fock": 0.643, "MP2": -0.009, "CCSD(T)": 0.238, "ZBL": 0.734, "Kr–C": 0.231, "Molière": 0.219}], "closest_approach": {"about": "The turning point of a head-on collision with that energy in the centre-of-mass frame, by interpolating each method's energies.", "values": [{"energy_eV": 1, "distance_Å": {"r²SCAN": 2.01, "LDA": 1.765, "PBE0": 2.038, "ωB97M-V": 2.065, "Hartree–Fock": 2.579, "MP2": 1.702, "CCSD(T)": 2.055, "ZBL": 2.669, "Kr–C": 2.366, "Molière": 2.379}, "formulas'_errors_in_%_of_r²SCAN's_distance": {"ZBL": 32.8, "Kr–C": 17.7, "Molière": 18.3}, "of_the_methods_but_Hartree–Fock": {"spread_in_%_of_r²SCAN's_distance": 18.1, "against_ZBL": "all stop the atoms closer together"}}, {"energy_eV": 3, "distance_Å": {"r²SCAN": 1.745, "LDA": 1.645, "PBE0": 1.766, "ωB97M-V": 1.771, "Hartree–Fock": 2.076, "MP2": 1.62, "CCSD(T)": 1.759, "ZBL": 2.227, "Kr–C": 2.047, "Molière": 2.08}, "formulas'_errors_in_%_of_r²SCAN's_distance": {"ZBL": 27.6, "Kr–C": 17.3, "Molière": 19.2}, "of_the_methods_but_Hartree–Fock": {"spread_in_%_of_r²SCAN's_distance": 8.7, "against_ZBL": "all stop the atoms closer together"}}, {"energy_eV": 10, "distance_Å": {"r²SCAN": 1.498, "LDA": 1.459, "PBE0": 1.504, "ωB97M-V": 1.51, "Hartree–Fock": 1.631, "MP2": 1.455, "CCSD(T)": 1.503, "ZBL": 1.79, "Kr–C": 1.706, "Molière": 1.758}, "formulas'_errors_in_%_of_r²SCAN's_distance": {"ZBL": 19.5, "Kr–C": 13.9, "Molière": 17.4}, "of_the_methods_but_Hartree–Fock": {"spread_in_%_of_r²SCAN's_distance": 3.6, "against_ZBL": "all stop the atoms closer together"}}, {"energy_eV": 30, "distance_Å": {"r²SCAN": 1.265, "LDA": 1.249, "PBE0": 1.268, "ωB97M-V": 1.271, "Hartree–Fock": 1.314, "MP2": 1.253, "CCSD(T)": 1.268, "ZBL": 1.439, "Kr–C": 1.405, "Molière": 1.472}, "formulas'_errors_in_%_of_r²SCAN's_distance": {"ZBL": 13.7, "Kr–C": 11.1, "Molière": 16.4}, "of_the_methods_but_Hartree–Fock": {"spread_in_%_of_r²SCAN's_distance": 1.7, "against_ZBL": "all stop the atoms closer together"}}, {"energy_eV": 100, "distance_Å": {"r²SCAN": 1.008, "LDA": 1.003, "PBE0": 1.009, "ωB97M-V": 1.01, "Hartree–Fock": 1.019, "MP2": 1.006, "CCSD(T)": 1.009, "ZBL": 1.105, "Kr–C": 1.094, "Molière": 1.17}, "formulas'_errors_in_%_of_r²SCAN's_distance": {"ZBL": 9.5, "Kr–C": 8.5, "Molière": 16.0}, "of_the_methods_but_Hartree–Fock": {"spread_in_%_of_r²SCAN's_distance": 0.7, "against_ZBL": "all stop the atoms closer together"}}, {"energy_eV": 300, "distance_Å": {"r²SCAN": 0.799, "LDA": 0.797, "PBE0": 0.799, "ωB97M-V": 0.8, "Hartree–Fock": 0.802, "MP2": 0.799, "CCSD(T)": 0.799, "ZBL": 0.84, "Kr–C": 0.836, "Molière": 0.908}, "formulas'_errors_in_%_of_r²SCAN's_distance": {"ZBL": 5.1, "Kr–C": 4.6, "Molière": 13.6}, "of_the_methods_but_Hartree–Fock": {"spread_in_%_of_r²SCAN's_distance": 0.4, "against_ZBL": "all stop the atoms closer together"}}, {"energy_eV": 1000, "distance_Å": {"r²SCAN": 0.582, "LDA": 0.581, "PBE0": 0.582, "ωB97M-V": 0.582, "Hartree–Fock": 0.583, "MP2": 0.582, "CCSD(T)": 0.582, "ZBL": 0.593, "Kr–C": 0.592, "Molière": 0.643}, "formulas'_errors_in_%_of_r²SCAN's_distance": {"ZBL": 1.9, "Kr–C": 1.8, "Molière": 10.4}, "of_the_methods_but_Hartree–Fock": {"spread_in_%_of_r²SCAN's_distance": 0.2, "against_ZBL": "all stop the atoms closer together"}}, {"energy_eV": 3000, "distance_Å": {"r²SCAN": 0.4041, "LDA": 0.4036, "PBE0": 0.404, "ωB97M-V": 0.4042, "Hartree–Fock": 0.4042, "MP2": 0.4042, "CCSD(T)": 0.4042, "ZBL": 0.4101, "Kr–C": 0.4102, "Molière": 0.4316}, "formulas'_errors_in_%_of_r²SCAN's_distance": {"ZBL": 1.5, "Kr–C": 1.5, "Molière": 6.8}, "of_the_methods_but_Hartree–Fock": {"spread_in_%_of_r²SCAN's_distance": 0.1, "against_ZBL": "all stop the atoms closer together"}}]}, "momentum_transfer_cross_section": {"about": "The classical scattering integral of 1 − cos θ over the impact area, at that energy in the centre-of-mass frame, by our own quadrature. A calculated curve counts only where it's positive, so the pair's attraction is left out. The nuclear stopping is the energy that the moving atom loses to one at rest, integrated over the impact area, and so is that area times half its loss in a head-on collision. It's for the elements' mean masses, and leaves out electronic stopping.", "values": [{"energy_eV": 100, "area_Å²": {"r²SCAN": 3.68, "LDA": 3.64, "PBE0": 3.68, "ωB97M-V": 3.69, "MP2": 3.67, "CCSD(T)": 3.68, "ZBL": 4.5, "Kr–C": 4.4, "Molière": 4.96}, "formulas'_errors_in_%_of_r²SCAN's_area": {"ZBL": 22.5, "Kr–C": 19.6, "Molière": 34.8}, "nuclear_stopping": {"Ni on Kr": {"energy_in_the_laboratory_eV": 170, "eV_Å²": {"r²SCAN": 303.0, "ZBL": 371.0}}, "Kr on Ni": {"energy_in_the_laboratory_eV": 243, "eV_Å²": {"r²SCAN": 432.0, "ZBL": 530.0}}}}, {"energy_eV": 300, "area_Å²": {"r²SCAN": 2.34, "LDA": 2.33, "PBE0": 2.34, "ωB97M-V": 2.35, "MP2": 2.35, "CCSD(T)": 2.34, "ZBL": 2.68, "Kr–C": 2.65, "Molière": 3.09}, "formulas'_errors_in_%_of_r²SCAN's_area": {"ZBL": 14.2, "Kr–C": 13.1, "Molière": 32.0}, "nuclear_stopping": {"Ni on Kr": {"energy_in_the_laboratory_eV": 510, "eV_Å²": {"r²SCAN": 579.0, "ZBL": 662.0}}, "Kr on Ni": {"energy_in_the_laboratory_eV": 728, "eV_Å²": {"r²SCAN": 827.0, "ZBL": 945.0}}}}, {"energy_eV": 1000, "area_Å²": {"r²SCAN": 1.33, "LDA": 1.32, "PBE0": 1.32, "ωB97M-V": 1.33, "MP2": 1.33, "CCSD(T)": 1.33, "ZBL": 1.39, "Kr–C": 1.39, "Molière": 1.64}, "formulas'_errors_in_%_of_r²SCAN's_area": {"ZBL": 5.0, "Kr–C": 4.5, "Molière": 24.0}, "nuclear_stopping": {"Ni on Kr": {"energy_in_the_laboratory_eV": 1700, "eV_Å²": {"r²SCAN": 1090.0, "ZBL": 1150.0}}, "Kr on Ni": {"energy_in_the_laboratory_eV": 2428, "eV_Å²": {"r²SCAN": 1560.0, "ZBL": 1640.0}}}}, {"energy_eV": 3000, "area_Å²": {"r²SCAN": 0.678, "LDA": 0.676, "PBE0": 0.677, "ωB97M-V": 0.678, "MP2": 0.678, "CCSD(T)": 0.678, "ZBL": 0.696, "Kr–C": 0.696, "Molière": 0.799}, "formulas'_errors_in_%_of_r²SCAN's_area": {"ZBL": 2.7, "Kr–C": 2.7, "Molière": 17.9}, "nuclear_stopping": {"Ni on Kr": {"energy_in_the_laboratory_eV": 5101, "eV_Å²": {"r²SCAN": 1670.0, "ZBL": 1720.0}}, "Kr on Ni": {"energy_in_the_laboratory_eV": 7283, "eV_Å²": {"r²SCAN": 2390.0, "ZBL": 2460.0}}}}]}, "electronic_states": {"about": "In r²SCAN. The screening is the energy as a share of the bare nuclei's repulsion. The spin is the excess of electrons with one spin over those with the other, or 2S. Where S² is well over S(S + 1), the determinant mixes several spin states, and its spin needn't be the true ground state's. Other methods' spins are given where their lowest configuration's differs. A dipole is positive if the second atom's end is. The next configuration's energy is over the lowest's, and is given only where one that was run lies within 1 eV. It has to differ in its numbers of σ, π, δ or φ electrons, or of doubly filled orbitals.", "values": [{"distance_Å": 0.25, "screening": 0.177, "electrons": "26 σ, 26 π, 12 δ", "spin": 2, "S²": 2.0, "highest_filled_level_eV": -2.86, "dipole_D": 5.04, "starts_tried": 11}, {"distance_Å": 0.3, "screening": 0.14, "electrons": "28 σ, 24 π, 12 δ", "spin": 0, "S²": 0.0, "highest_filled_level_eV": -2.16, "dipole_D": 1.33, "next_configuration_eV": 0.03, "starts_tried": 9}, {"distance_Å": 0.35, "screening": 0.108, "electrons": "28 σ, 24 π, 12 δ", "spin": 0, "S²": 0.0, "highest_filled_level_eV": -5.12, "dipole_D": 1.08, "starts_tried": 15}, {"distance_Å": 0.4, "screening": 0.0851, "electrons": "28 σ, 24 π, 12 δ", "spin": 0, "S²": 0.0, "highest_filled_level_eV": -4.24, "dipole_D": 1.4, "spin_in_other_methods": {"Hartree–Fock": 4}, "next_configuration_eV": 0.22, "starts_tried": 29}, {"distance_Å": 0.45, "screening": 0.0686, "electrons": "27 σ, 27 π, 10 δ", "spin": 4, "S²": 6.01, "highest_filled_level_eV": -3.87, "dipole_D": 4.02, "next_configuration_eV": 0.29, "starts_tried": 20}, {"distance_Å": 0.5, "screening": 0.0558, "electrons": "27 σ, 28 π, 9 δ", "spin": 2, "S²": 2.01, "highest_filled_level_eV": -2.97, "dipole_D": 2.07, "spin_in_other_methods": {"ωB97M-V": 0, "MP2": 0, "CCSD(T)": 0}, "next_configuration_eV": 0.49, "starts_tried": 19}, {"distance_Å": 0.6, "screening": 0.0373, "electrons": "28 σ, 28 π, 8 δ", "spin": 0, "S²": 0.17, "highest_filled_level_eV": -2.83, "dipole_D": 0.37, "next_configuration_eV": 0.51, "starts_tried": 14}, {"distance_Å": 0.7, "screening": 0.0255, "electrons": "28 σ, 28 π, 8 δ", "spin": 2, "S²": 2.01, "highest_filled_level_eV": -2.58, "dipole_D": 1.25, "starts_tried": 13}, {"distance_Å": 0.8, "screening": 0.0165, "electrons": "28 σ, 28 π, 8 δ", "spin": 0, "S²": 0.0, "highest_filled_level_eV": -4.23, "dipole_D": 2.07, "starts_tried": 5}, {"distance_Å": 0.9, "screening": 0.0107, "electrons": "28 σ, 28 π, 8 δ", "spin": 0, "S²": 0.0, "highest_filled_level_eV": -5.57, "dipole_D": 0.57, "starts_tried": 5}, {"distance_Å": 1.0, "screening": 0.00718, "electrons": "28 σ, 28 π, 8 δ", "spin": 0, "S²": 0.0, "highest_filled_level_eV": -6.5, "dipole_D": -0.61, "starts_tried": 5}, {"distance_Å": 1.1, "screening": 0.00489, "electrons": "28 σ, 28 π, 8 δ", "spin": 0, "S²": 0.0, "highest_filled_level_eV": -6.5, "dipole_D": -1.25, "starts_tried": 5}, {"distance_Å": 1.2, "screening": 0.00335, "electrons": "28 σ, 28 π, 8 δ", "spin": 0, "S²": 0.0, "highest_filled_level_eV": -5.97, "dipole_D": -1.49, "starts_tried": 5}, {"distance_Å": 1.3, "screening": 0.00229, "electrons": "28 σ, 28 π, 8 δ", "spin": 0, "S²": 0.0, "highest_filled_level_eV": -5.53, "dipole_D": -1.47, "starts_tried": 6}, {"distance_Å": 1.4, "screening": 0.00154, "electrons": "28 σ, 28 π, 8 δ", "spin": 0, "S²": 0.0, "highest_filled_level_eV": -5.14, "dipole_D": -1.3, "starts_tried": 11}, {"distance_Å": 1.5, "screening": 0.00102, "electrons": "28 σ, 28 π, 8 δ", "spin": 0, "S²": 0.0, "highest_filled_level_eV": -4.59, "dipole_D": -1.03, "spin_in_other_methods": {"Hartree–Fock": 2}, "starts_tried": 12}, {"distance_Å": 1.6, "screening": 0.000671, "electrons": "28 σ, 28 π, 8 δ", "spin": 0, "S²": 0.0, "highest_filled_level_eV": -4.09, "dipole_D": -0.72, "spin_in_other_methods": {"Hartree–Fock": 2}, "starts_tried": 12}, {"distance_Å": 1.8, "screening": 0.00029, "electrons": "28 σ, 28 π, 8 δ", "spin": 0, "S²": 0.0, "highest_filled_level_eV": -3.43, "dipole_D": -0.05, "spin_in_other_methods": {"Hartree–Fock": 2}, "next_configuration_eV": 0.68, "starts_tried": 15}, {"distance_Å": 2.0, "screening": 0.000144, "electrons": "28 σ, 28 π, 8 δ", "spin": 0, "S²": 0.49, "highest_filled_level_eV": -3.31, "dipole_D": 1.38, "spin_in_other_methods": {"Hartree–Fock": 2, "MP2": 2}, "next_configuration_eV": 0.08, "starts_tried": 16}, {"distance_Å": 2.2, "screening": 6.09e-05, "electrons": "29 σ, 28 π, 7 δ", "spin": 2, "S²": 2.01, "highest_filled_level_eV": -4.24, "dipole_D": 2.78, "spin_in_other_methods": {"LDA": 0}, "next_configuration_eV": 0.16, "starts_tried": 21}, {"distance_Å": 2.4, "screening": 2.27e-05, "electrons": "29 σ, 28 π, 7 δ", "spin": 2, "S²": 2.01, "highest_filled_level_eV": -4.21, "dipole_D": 2.46, "next_configuration_eV": 0.17, "starts_tried": 18}, {"distance_Å": 2.6, "screening": 7.53e-06, "electrons": "29 σ, 28 π, 7 δ", "spin": 2, "S²": 2.01, "highest_filled_level_eV": -4.27, "dipole_D": 2.07, "next_configuration_eV": 0.14, "starts_tried": 18}, {"distance_Å": 2.8, "screening": 1.06e-06, "electrons": "29 σ, 28 π, 7 δ", "spin": 2, "S²": 2.01, "highest_filled_level_eV": -4.41, "dipole_D": 1.65, "next_configuration_eV": 0.1, "starts_tried": 19}]}, "convergence_with_the_basis": [{"distance_Å": 0.4, "r²SCAN_eV": {"double_zeta": 3129.5, "triple_zeta": 3088.0, "quadruple_zeta": 3085.7}, "triple_over_quadruple_in_%": 0.1}, {"distance_Å": 0.8, "r²SCAN_eV": {"double_zeta": 301.1, "triple_zeta": 299.0, "quadruple_zeta": 298.7}, "triple_over_quadruple_in_%": 0.1}, {"distance_Å": 1.3, "r²SCAN_eV": {"double_zeta": 25.88, "triple_zeta": 25.55, "quadruple_zeta": 25.45}, "triple_over_quadruple_in_%": 0.4}, {"distance_Å": 1.8, "r²SCAN_eV": {"double_zeta": 2.339, "triple_zeta": 2.337, "quadruple_zeta": 2.309}, "triple_over_quadruple_in_%": 1.2}], "against_VASP": {"about": "How close VASP's PAW files can come. These are other runs than those above: r²SCAN without spin and with Fermi smearing of 0.3 eV, for the pair and its atoms, so that both codes treat spin and occupations alike. The values are free energies. VASP had its PBE-made files, a cubic box of 11 Å and the stated cutoff. Its error is against PySCF with all electrons, and includes those of its frozen cores, its overlapping spheres, its cutoff and its box, and that of PySCF's basis. The box's reached 3.5% in tests with Cs, at 3 eV. VASP's error is given as a percentage only where the all-electron repulsion is over 3 eV. A null is a run that didn't converge or finish, as VASP's may not where its spheres overlap far.", "values": [{"distance_Å": 0.9, "all_electrons_eV": 172.9, "VASP_eV": {"Ni and Kr at 400 eV": 162.4, "Ni_pv and Kr at 400 eV": 192.9, "Ni_sv_GW and Kr_GW at 900 eV": 117.9}, "error_in_%": {"Ni and Kr at 400 eV": -6.0, "Ni_pv and Kr at 400 eV": 11.5, "Ni_sv_GW and Kr_GW at 900 eV": -31.8}}, {"distance_Å": 1.0, "all_electrons_eV": 103.9, "VASP_eV": {"Ni and Kr at 400 eV": 110.4, "Ni_pv and Kr at 400 eV": 123.9, "Ni_sv_GW and Kr_GW at 900 eV": 71.47}, "error_in_%": {"Ni and Kr at 400 eV": 6.3, "Ni_pv and Kr at 400 eV": 19.2, "Ni_sv_GW and Kr_GW at 900 eV": -31.2}}, {"distance_Å": 1.1, "all_electrons_eV": 64.24, "VASP_eV": {"Ni and Kr at 400 eV": 73.4, "Ni_pv and Kr at 400 eV": 78.81, "Ni_sv_GW and Kr_GW at 900 eV": 47.43}, "error_in_%": {"Ni and Kr at 400 eV": 14.3, "Ni_pv and Kr at 400 eV": 22.7, "Ni_sv_GW and Kr_GW at 900 eV": -26.2}}, {"distance_Å": 1.2, "all_electrons_eV": 40.27, "VASP_eV": {"Ni and Kr at 400 eV": 47.25, "Ni_pv and Kr at 400 eV": 49.19, "Ni_sv_GW and Kr_GW at 900 eV": 33.42}, "error_in_%": {"Ni and Kr at 400 eV": 17.3, "Ni_pv and Kr at 400 eV": 22.2, "Ni_sv_GW and Kr_GW at 900 eV": -17.0}}, {"distance_Å": 1.3, "all_electrons_eV": 25.26, "VASP_eV": {"Ni and Kr at 400 eV": 29.5, "Ni_pv and Kr at 400 eV": 30.03, "Ni_sv_GW and Kr_GW at 900 eV": 23.62}, "error_in_%": {"Ni and Kr at 400 eV": 16.8, "Ni_pv and Kr at 400 eV": 18.9, "Ni_sv_GW and Kr_GW at 900 eV": -6.5}}, {"distance_Å": 1.4, "all_electrons_eV": 15.69, "VASP_eV": {"Ni and Kr at 400 eV": 17.99, "Ni_pv and Kr at 400 eV": 18.01, "Ni_sv_GW and Kr_GW at 900 eV": 16.03}, "error_in_%": {"Ni and Kr at 400 eV": 14.6, "Ni_pv and Kr at 400 eV": 14.7, "Ni_sv_GW and Kr_GW at 900 eV": 2.1}}, {"distance_Å": 1.5, "all_electrons_eV": 9.595, "VASP_eV": {"Ni and Kr at 400 eV": 10.78, "Ni_pv and Kr at 400 eV": 10.68, "Ni_sv_GW and Kr_GW at 900 eV": 10.26}, "error_in_%": {"Ni and Kr at 400 eV": 12.4, "Ni_pv and Kr at 400 eV": 11.3, "Ni_sv_GW and Kr_GW at 900 eV": 6.9}}, {"distance_Å": 1.6, "all_electrons_eV": 5.743, "VASP_eV": {"Ni and Kr at 400 eV": 6.367, "Ni_pv and Kr at 400 eV": 6.28, "Ni_sv_GW and Kr_GW at 900 eV": 6.191}, "error_in_%": {"Ni and Kr at 400 eV": 10.9, "Ni_pv and Kr at 400 eV": 9.4, "Ni_sv_GW and Kr_GW at 900 eV": 7.8}}, {"distance_Å": 1.8, "all_electrons_eV": 1.893, "VASP_eV": {"Ni and Kr at 400 eV": 2.092, "Ni_pv and Kr at 400 eV": 2.051, "Ni_sv_GW and Kr_GW at 900 eV": 1.964}}, {"distance_Å": 2.0, "all_electrons_eV": 0.535, "VASP_eV": {"Ni and Kr at 400 eV": 0.6, "Ni_pv and Kr at 400 eV": 0.582, "Ni_sv_GW and Kr_GW at 900 eV": 0.537}}, {"distance_Å": 2.2, "all_electrons_eV": 0.116, "VASP_eV": {"Ni and Kr at 400 eV": 0.142, "Ni_pv and Kr at 400 eV": 0.13, "Ni_sv_GW and Kr_GW at 900 eV": 0.11}}]}, "notes_on_the_results": {"doubts": ["The free Ni atom was run several times, for different pairs, and ended in determinants within 0.001 eV of each other, which differ in how its open shell is filled. Their highest filled levels run from -5.02 to -4.99 eV, so that level is unsure by 0.6%.", "At 2, 2.6, 2.8 Å a coupled-cluster amplitude is over 0.25, so one determinant describes the pair poorly, and MP2 and CCSD(T) are less sure there.", "At 1.4, 1.5, 1.6, 1.8 Å MP2 is over 1.5 eV and over 10% from CCSD(T), so its second order isn't enough there."]}, "run_times": ["a free atom's levels in PySCF, in r²SCAN and then Hartree–Fock, to choose its frozen core, 2 runs (1 atoms): 3 to 14 s each on 16 vCPUs (AMD EPYC, Intel Xeon).", "all-electron runs of a free atom in PySCF: a search of its configurations in r²SCAN, and then LDA, PBE0, ωB97M-V, Hartree–Fock, MP2 and CCSD(T), 2 runs (1 atoms): 10 to 123 s each on 16 vCPUs (AMD EPYC).", "all-electron runs of the pair at each distance in PySCF: a search of its configurations in r²SCAN, and then LDA, PBE0, ωB97M-V, Hartree–Fock, MP2 and CCSD(T) (2 atoms): 2,716 s on 32 vCPUs (AMD EPYC).", "a search of the pair's configurations, in all-electron Hartree–Fock in PySCF (2 atoms): 1,544 s on 16 vCPUs (AMD EPYC).", "all-electron runs of a free atom in PySCF, from each high-spin filling of its s and d orbitals: r²SCAN, LDA, PBE0, ωB97M-V, Hartree–Fock, MP2 and CCSD(T) (1 atoms): 142 s on 16 vCPUs (AMD EPYC).", "all-electron r²SCAN single points without spin in PySCF, of the pair and its atoms (2 atoms): 84 s on 16 vCPUs (AMD EPYC)."]}